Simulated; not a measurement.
{"formula": "KCdBO3", "space_group": "P6_3/mmc", "property": "relaxed structure and formation energy", "method": {"name": "r²SCAN", "program": "dft", "known_error": "On oxides and halides in our tests, it missed measured formation enthalpies by 0.07 eV per atom and volumes by 1% on average. Its competing phases and elements may have used any of our builds. Put on one zero, their energies agreed within 0.13 meV per atom in nine of ten, but about one magnetic run in fifty ended in another state."}, "notes": ["A learned potential took the relaxation's first steps, and DFT finished it. No distortion of lower symmetry was looked for, except any that an order of spins or orbitals brings, so the crystal may be unstable against one.", "The hull is built from a list of measured and predicted phases of these elements, in the same method. Most of those were relaxed by a learned potential and then loosely by DFT, which in a few left the potential's cell as it was.", "The formation energy is relative to bcc K, hcp Cd, α-rhombohedral B and O₂ molecules.", "Our list of phases has no other structure of this formula, so none was compared.", "The gap in r²SCAN is typically 20 to 30% too narrow, by our tests."], "structure": {"cell": {"a": 5.42, "c": 6.132}, "sites": [["K", "2c", "1/3", "2/3", 0.25], ["Cd", "2a", 0, 0, 0], ["B", "2d", "1/3", "2/3", 0.75], ["O", "6h", 0.8143, 0.6286, 0.25]], "relaxed_in": "r²SCAN", "before_relaxation": {"source": "a calculated one from the Alexandria database", "space_group": "P6_3/mmc", "cell": {"a": 5.48, "c": 6.276}, "sites": [["K", "2c", "1/3", "2/3", 0.25], ["Cd", "2a", 0, 0, 0], ["B", "2d", "1/3", "2/3", 0.75], ["O", "6h", 0.814, 0.628, 0.25]]}}, "values": {"formation_energy_eV_per_atom": -2.024, "energy_above_hull_meV_per_atom": 40, "cohesive_energy_eV_per_atom": 4.8, "band_gap_eV": 2.83, "gap_is_direct": true, "least_direct_gap_eV": 2.83, "density_g_per_cm3": 4.48, "volume_Å3_per_atom": 13.0, "magnetic_order": "none", "dimensions_of_bonding": 3, "is_polar": false, "nearest_neighbours_Å": {"B–O": 1.39, "Cd–O": 2.32, "K–O": 2.72}, "neighbours": {"K": "12 O (6 at 2.72 and 6 at 3.36 Å)", "Cd": "6 O at 2.32 Å [CdO₆ octahedron, angles 81 to 99°]", "B": "3 O at 1.39 Å", "O": "1 B at 1.39 Å, 2 Cd at 2.32 Å and 4 K (2 at 2.72 and 2 at 3.36 Å)"}, "shortest_distances_of_other_pairs_Å": {"K–B": 3.07, "Cd–Cd": 3.07, "K–Cd": 3.48}, "lowest_mixture_of_other_formulas": [{"formula": "KBO2", "space_group": "R-3c", "share_of_atoms": 0.667, "formation_energy_eV_per_atom": -2.467, "structure_is_from": "the Materials Project"}, {"formula": "CdO", "space_group": "Fm-3m", "share_of_atoms": 0.333, "formation_energy_eV_per_atom": -1.257, "structure_is_from": "the Materials Project"}], "energy_above_that_mixture_meV_per_atom": 40}, "notes_on_the_results": {"notes": ["Through its 6 O, Cd shares faces with 2 Cd, and corners with 6 B. Through its 3 O, B shares corners with 6 Cd. That count leaves out K.", "No moments survive from a start with parallel spins.", "The band gap is direct, at Γ."]}, "run_times": {"relaxation_and_ground_state": ["The learned potential PET-MAD, first guess at the structure, which DFT may not use (12 atoms): 12 s on 4 vCPUs (AMD EPYC).", "r²SCAN single point, 2 runs (12 atoms): 14 s (294 k-points) and 18 s (100 k-points, spin-polarised) on 4 vCPUs (Intel Xeon).", "r²SCAN relaxation (12 atoms, 100 k-points, 5 steps): 16 s on 4 vCPUs (Intel Xeon).", "r²SCAN single point with band energies, 2 runs (12 atoms, 100 k-points): 9 s (bands at 3 k-points) and 24 s (bands at 58 k-points) on 4 vCPUs (Intel Xeon).", "Together these used 6.2 vCPU-minutes."]}}